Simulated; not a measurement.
{"step": "WCl6* + Si* → WCl5* + SiCl*", "covered_by": "Si*, 18 in the cell, or 14.5 a nm²", "face": "tetragonal WSi₂(112)", "about": "Part of a network of reactions for the thermal atomic layer deposition of WSi2 on itself. The slab was cut from the crystal at rev-vdW-DF2's lattice (a = 3.226, c = 7.858 Å), and is 8.4 Å thick, with its lowest 57% of atoms held and Si outermost. In rev-vdW-DF2 it had the lowest surface energy of 19 endings of 9 low-index faces that aren't polar, each in its smallest cell, at chemical potentials midway between those of the film's equilibria with its two neighbouring solids. In rev-vdW-DF2's tests of this slab with Cl, CO and an adatom, a finer k-mesh than the energies' moved an energy of adsorption by up to 0.005 eV (0.3%), a wider cell (where the site was the same) by 0.04 eV (2.4%), and more held layers by 0.09 eV (5.5%), where the percentages are of those energies' mean size. Its outer atoms shift off their symmetric places, in patterns that lie within 0.02 eV a cell of one another. The film is taken to be this form of the crystal, though it may grow in another, or be amorphous.", "method": "Plane-wave PAW DFT in our DFT code. rev-vdW-DF2 made the structures and vibrations, from starts that learned potentials proposed, and r²SCAN+rVV10, optB88-vdW and RPBE are single points on those structures. optB88-vdW is close kin to rev-vdW-DF2, so their agreement shows little. RPBE has no dispersion, so it binds large fragments too weakly, to the slab and to each other. A star marks what is adsorbed. Energies are electronic, with no zero-point energy unless they say so. PET-MAD ran with D3 dispersion. The slab is W24Si60, with its lowest 48 atoms held, in a cell of 1.24 nm² by 30 Å, with a dipole correction. Its k-mesh is 2×2 shifted for structures and 3×3 for energies, which are extrapolated from a Gaussian smearing of 0.2 eV. Each energy had a search for lower electronic states. rev-vdW-DF2's also tested for a magnet, and the other methods have spin only where it found one. In a bond or a structure the slab's atoms are marked (s) and the layer's (l), and z is from the slab's highest atom under the layer alone. Atoms count as bonded within 1.22 times the sum of their covalent radii plus 0.1 Å, and hollows of different stacking aren't told apart. Wavenumbers are with the slab held still, so by the reduced mass the stretch of a bond to one of its atoms is too low, by up to about half where that atom is much the lighter. The layer is held still too, so the stretch of a heavy atom's bond to one of its light atoms can be several times too low. The layer serves as the surface. Its atoms stay near their places in the lowest arrangement found in which all touch the slab, and none of the slab's moves by over about 1.8 Å. Each energy is taken against that layer alone. Whatever the equation names is added to the whole layer. Whether such a layer would form, or last at a process's temperature, isn't tested here. Each reactant and product is at its lowest found, in a cell of its own with the whole layer. But WCl6* was sought by landing the free molecule, so a lower form may lie behind a barrier. A path may pass through such a form, and the values still count from the given one.", "the_layer_alone_in_rev-vdW-DF2": {"copies_by_their_bonds": {"Si to 1 Si": 7, "Si to 2 Si and 1 W": 6, "Si to 2 Si": 2, "Si to 1 Si and 1 W": 1, "Si to 3 Si and 1 W": 1, "Si to 3 Si": 1}, "contacts_of_bonding_length_between_copies": {"Si–Si": 27}, "it_rebuilds_the_face": "It moves atoms of the slab by up to about 1.4 Å."}, "search": "The learned potential PET-MAD began 36 scans and 80 guesses with the bonds half made, and refined the lowest. DFT tried 1 of its lowest paths, and a lower one may exist. Moves between sites are taken to be faster than the step.", "known_errors": ["Against 15 barriers of small molecules on Ru, Rh, Ir and NiAl, derived from measurements (three are those of functionals that match molecular beams, one of them RPBE), the mean absolute error was 0.41 eV (46% of the mean size) in rev-vdW-DF2, 0.50 (55%) in r²SCAN+rVV10, 0.35 (39%) in optB88-vdW and 0.16 (18%) in RPBE. On average rev-vdW-DF2 put the 7 from the gas 0.56 eV (77%) too low, the 5 splittings on the surface 0.29 eV (31%) too low and the 3 recombinations 0.28 eV (22%) too high. In rev-vdW-DF2, 29 differences between them of over 0.2 eV (0.87 on average) were 58% off, and 86% had the right sign. So rev-vdW-DF2 missed our pass mark (0.2 eV and 25%, with differences under 50% off and 85% right in sign). RPBE met it. Trends between faces are barely tested. No measured case had a halogen, a precursor or a large ligand, or was on Mo or a silicide.", "In all 26 whole reactions that were checked against tabulated enthalpies (of metal halides, carbonyls and RuO₄), all four methods put the way from the gaseous precursor to the film too far uphill, by a mean 1.6 to 1.9 eV a molecule (47% to 57% of the mean size). Their spread doesn't show this error, and how it's shared among the steps is unknown.", "That check is of clean faces. Among spectators only two values were checked, water's binding among O on Ru and CO's barrier to burning among O on Rh (with 0.44 of a layer, against the measured 0.5), and the mean absolute error was 0.18 eV (20% of the mean size) in rev-vdW-DF2, 0.33 (37%) in r²SCAN+rVV10, 0.18 (21%) in optB88-vdW and 0.27 (30%) in RPBE. These are too few for a pass.", "A lower arrangement may exist. A fragment that is no step's reactant has seldom had such a start.", "It found one for 1 of the 2 that had none.", "In 14 random cases with no spin in the narrower cells, VASP's r²SCAN+rVV10 gave the saddles' heights over their two ends within 0.008 eV of this program's on average (1.0% of their mean size), and 0.04 eV at worst."], "outcome": "The top is a saddle that was converged on DFT's forces, with a negative curvature along its mode. DFT relaxations from its two sides gave the structures before and after it. Those could stop at 0.05 eV/Å, so either may be a shelf and no true minimum.", "top_above_the_reactants_eV": {"clean": {"rev-vdW-DF2": 0.76, "r²SCAN+rVV10": 0.78, "optB88-vdW": 0.7, "RPBE": 0.72}}, "top_above_the_products_eV": {"covered": {"rev-vdW-DF2": 2.48, "r²SCAN+rVV10": 2.65, "optB88-vdW": 2.48, "RPBE": 2.09, "range": "0.56 eV, 23% of their mean size (0.17 eV without RPBE)"}, "clean": {"rev-vdW-DF2": 1.78, "r²SCAN+rVV10": 1.86, "optB88-vdW": 1.64, "RPBE": 1.22}}, "reaction_energy_eV": {"covered": {"rev-vdW-DF2": -1.45, "r²SCAN+rVV10": -1.56, "optB88-vdW": -1.4, "RPBE": -0.97, "range": "0.59 eV, 44% of their mean size (0.16 eV without RPBE)", "signs": "agree"}, "clean": {"rev-vdW-DF2": -1.02, "r²SCAN+rVV10": -1.08, "optB88-vdW": -0.95, "RPBE": -0.5}}, "rise_of_the_top_from_the_clean_face_eV": {"rev-vdW-DF2": 0.34, "r²SCAN+rVV10": 0.29, "optB88-vdW": 0.31, "RPBE": 0.54, "range": "0.25 eV, 68% of their mean size (0.05 eV without RPBE)", "signs": "agree"}, "rates": {"about": "By transition-state theory, at kT/h over the highest in free energy of the top and the two sides, with no tunnelling, diffusion or count of equivalent paths. Where two fragments meet, a constant is per site, and is to be multiplied by both coverages. The adsorbate's atoms vibrate harmonically on a rigid slab, with imaginary modes and those under 50 cm⁻¹ raised to that, which understates the entropy of what is loosely bound. They leave out the layer's own vibrations and the entropy of its arrangements.", "°C": [200, 300, 400]}, "in_rev-vdW-DF2": {"apart": {"WCl6*": "Cl to 1 Si (×2)", "Si*": "Si to 3 Si", "WCl5*": "W to 2 Si; Cl to 1 Si (×3)", "SiCl*": "Si to 3 Si"}, "along_the_path": {"before": {"eV_against_the_top_on_the_structures_mesh": -0.44, "parting_W1–Cl7_Å": 2.33, "forming_Cl7–Si8_Å": 3.29, "bonded": "Cl to 1 Si (×2); Si to 3 Si"}, "top": {"eV_against_the_top_on_the_structures_mesh": 0.0, "parting_W1–Cl7_Å": 2.71, "forming_Cl7–Si8_Å": 2.29, "bonded": "Cl to 1 Si (×2); Si to 3 Si"}, "after": {"eV_against_the_top_on_the_structures_mesh": -0.69, "parting_W1–Cl7_Å": 4.42, "forming_Cl7–Si8_Å": 2.08, "bonded": "Cl to 1 Si; Si to 3 Si"}}, "at_the_top": {"bonds_to_the_slab_Å": {"Cl3–Si(l)": [2.28], "Cl6–Si(l)": [2.21], "Si8–Si(l)": [2.31, 2.42, 2.77]}, "own_bonds_Å": {"W1–Cl2": 2.28, "W1–Cl3": 2.5, "W1–Cl4": 2.28, "W1–Cl5": 2.26, "W1–Cl6": 2.58, "W1–Cl7": 2.71, "Cl7–Si8": 2.29}, "bader_charge_e": -0.99, "bader_charges_e": {"W1": 1.84, "Cl2": -0.45, "Cl3": -0.65, "Cl4": -0.44, "Cl5": -0.44, "Cl6": -0.69, "Cl7": -0.67, "Si8": 0.51}, "work_function_eV": {"the_layer_alone": 4.77, "with_it": 5.5}, "moment_of_the_cell_μB": 2.07, "wavenumbers_cm-1": "27i 23 33 45 52 61 71 86 94 105 121 129 138 162 175 195 227 236 260 263 305 346 371 373", "structure_Å": "W1 0.00 0.00 5.64; Cl2 -1.91 0.21 6.87; Cl3 -1.31 -1.25 3.92; Cl4 0.57 -1.95 6.68; Cl5 1.36 1.46 6.72; Cl6 2.05 -0.65 4.21; Cl7 -0.97 2.26 4.50; Si8 -1.34 3.69 2.75; Si(l) -0.56 -1.92 1.87; Si(l) 2.26 0.35 2.24; Si(l) -1.44 1.95 1.07; Si(l) 0.79 4.18 1.98; Si(l) -2.18 6.02 1.52"}}, "notes": ["The equation's Si* is a further atom on the whole layer, which is often bound more weakly than the layer's own, and its coverage isn't the layer's. Handing the same piece to the layer's own atoms is another step, the plain splitting.", "WCl6* is taken as it lands from the gas, with no full bond from its W to the slab. A form with one may be much lower, and may be the one in which it lands on another face."], "doubts": ["Some of these results are doubtful; see the notes after them."], "notes_on_the_results": {"doubts": ["In rev-vdW-DF2 1 of 4 starts of WCl6* didn't stay as they were. The lowest of those moved an atom of the surface by 1.8 Å, 0.45 eV above the given state.", "In rev-vdW-DF2 1 of 5 starts of WCl6* on the clean face didn't stay as they were. The lowest of those became WCl5* + Cl*, 0.02 eV above the given state, which may be short-lived.", "SiCl* moves an atom of the slab or the layer by 1.36 Å, so it doesn't simply lie on the face as that was cut.", "The top moves distant atoms of the slab or the layer by up to 0.46 Å, so its energy may include a change of the face itself."]}, "run_times": ["a search for a fragment's layers with the learned potential PET-MAD (113 atoms): 3,032 s on 16 vCPUs (AMD EPYC).", "anneals by molecular dynamics, and relaxations with a learned potential, and not DFT (102 atoms): 103 s on one shared H100.", "relaxations with a learned potential, and not DFT (102 atoms): 2 s on one shared H100.", "rev-vdW-DF2 relaxation of a slab in our DFT code, 5 runs (102 atoms): 54 to 134 s each on 16 vCPUs (AMD EPYC, Intel Xeon).", "rev-vdW-DF2 single point on a slab in our DFT code, with a search for lower electronic states, 3 runs (102 atoms): 35 to 361 s each on 16 vCPUs (AMD EPYC, Intel Xeon).", "a search for a fragment's poses with the learned potential PET-MAD (109 atoms): 890 s on 16 vCPUs (Intel Xeon).", "a search for a step's saddles with the learned potential PET-MAD (110 atoms): 5,273 s on 16 vCPUs (AMD EPYC).", "rev-vdW-DF2 search for a saddle and its ends in our DFT code, with the learned potential PET-MAD choosing the steps (110 atoms): 1,199 s on 16 vCPUs (Intel Xeon).", "r²SCAN+rVV10 single point on a slab in our DFT code, with a search for lower electronic states (102 atoms): 143 s on 16 vCPUs (AMD EPYC).", "optB88-vdW single point on a slab in our DFT code, with a search for lower electronic states (102 atoms): 178 s on 16 vCPUs (Intel Xeon).", "RPBE single point on a slab in our DFT code, with a search for lower electronic states (102 atoms): 34 s on 16 vCPUs (AMD EPYC).", "rev-vdW-DF2 single point on a slab in our DFT code, with a search for lower electronic states (110 atoms): 192 s on 32 vCPUs (AMD EPYC).", "r²SCAN+rVV10 single point on a slab in our DFT code, with a search for lower electronic states (110 atoms): 238 s on 32 vCPUs (AMD EPYC).", "optB88-vdW single point on a slab in our DFT code, with a search for lower electronic states (110 atoms): 111 s on 32 vCPUs (AMD EPYC).", "RPBE single point on a slab in our DFT code, with a search for lower electronic states (110 atoms): 149 s on 32 vCPUs (AMD EPYC).", "rev-vdW-DF2 force constants of an adsorbate by finite differences in our DFT code, 2 runs (110 atoms): 623 to 628 s each on 16 vCPUs (AMD EPYC)."]}